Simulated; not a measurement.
{"formula": "LiGaSi2O6", "space_group": "C2/c", "property": "point defect", "of": {"defect": "interstitial H"}, "method": {"name": "r²SCAN supercell at one k-point, searched from several starting structures in PBEsol, corrected for its size, and set against HSE06's band edges", "program": "VASP 6.6.1, with our DFT code for the band edges and the permittivity, and pydefect 0.10.1 for the correction", "known_error": "Hydrogen's levels were 0.07 eV from measured ones on average in eight semiconductors, though in wide gaps it came out deep where a shallow state is also seen; formation energies were 0.5 eV off for Schottky and Frenkel pairs, nearly all in halides, and a like calculation of neutral oxygen vacancies was 0.8 eV off."}, "notes": ["Charges from +1 to −1 were calculated, in a supercell of 80 atoms whose images lie 9.6 Å apart. There, at one mean-value k-point, away from Γ, VASP relaxed eleven defect structures with PBEsol, and then, with r²SCAN, the best at each charge that the defect held. A relaxation stops, often at its first step in the second functional, once it is predicted to gain under 4 meV more in the first or 8 meV in the second, and that gain is counted. One that runs out of steps may have up to 50 meV left. The size correction (after Kumagai and Oba) uses a static permittivity of 7.3 to 9.6 by axis.", "Only its likeliest places were calculated, so a lower one may have been missed. Only the nearest neighbours are listed, so longer bonds may be left out. HSE06 often makes so wide a gap too narrow, by a few tenths of an eV or, in the widest, by over 2 eV, so levels may lie further from one edge or both than is given, and one just inside the true gap may be missed. The edges' error also passes into the formation energies of charged states, and of those with a shallow or localised carrier.", "The remaining notes are on the crystal's structure and ground state.", "The gap in r²SCAN is typically 20 to 30% too narrow, by our tests."], "caution": "Some of these results are doubtful; see the notes after them.", "values": {"host_band_gap_eV": 6.51, "stable_charges": [1, -1], "transition_levels": [{"charges": "+1/-1", "above_valence_band_eV": 4.83, "below_conduction_band_eV": 1.68}], "formation_energy_with_fermi_level_at_valence_band_top_eV": {"+1": -2.37, "-1": 7.3}, "formation_energy_with_fermi_level_in_mid_gap_eV": 0.89, "growth_for_these_energies": {"favours_the_defect": "most", "chemical_potentials_from_elements_at_0_K_eV": {"H": -0.71}, "in_equilibrium_with": ["H₂ gas at 1000 K and 1 bar"]}}, "structure": {"cell": {"a": 9.563, "b": 8.594, "c": 5.274, "beta": 110.34}, "sites": [["Li", "4e", 0, 0.243, 0.25], ["Ga", "4e", 0, 0.5987, 0.25], ["Si", "8f", 0.2026, 0.0912, 0.7383], ["O", "8f", 0.114, 0.4159, 0.1444], ["O", "8f", 0.133, 0.2616, 0.6707], ["O", "8f", 0.1432, -0.0034, 0.4537]], "relaxed_in": "r²SCAN", "starting_structure": "a measured one from the Crystallography Open Database"}, "ground_state": {"method": "r²SCAN", "program": "our DFT code", "energy_above_hull_meV_per_atom": 13, "magnetic_order": "none"}, "notes_on_the_results": {"notes": ["The perfect crystal gains by a distortion that a defect or a carrier set off in another calculation, so it is probably unstable at 0 K, and these numbers are for the undistorted form.", "Aligned by the mean electrostatic potential, HSE06's valence-band top lies 0.85 eV below r²SCAN's, and its conduction-band bottom 0.29 eV above r²SCAN's, whose gap is 5.38 eV with the supercell's settings. Unless it is said below, a deep level stays put while those edges move, so its depth changes by that edge's shift.", "The level (+1/−1) takes more than one electron at once (negative U), and there the charge 0 lies 0.55 eV higher with its electron self-trapped (and its self-interaction taken out).", "At a charge of +1, it has 1 O at 1.01 Å. At a charge of −1, it has 2 Si at 1.64 to 1.68 Å.", "These further numbers aren't settled. The distortion that traps the electron costs 1.95 eV, so that its light would peak at 3.43 eV.", "With the Fermi level at the valence-band top, the formation energy is 3.02 eV at a charge of 0. By these runs that charge is never stable.", "H₂ is taken as no richer than at 1000 K and 1 bar, and all else is at 0 K. Steam and hydrogen's other gaseous compounds are counted only as solids at 0 K, so in a crystal that hydrogen reduces easily the true formation energy is higher. With the Fermi level less than 2.37 eV above the valence-band top its energy is below zero, so it would form until it had pushed the Fermi level back.", "Another form of this crystal is 1 meV per atom lower, so this one may be unstable to a distortion that this supercell can't hold."]}, "run_times": {"this_property": ["Our DFT code, r²SCAN single point (20 atoms, 48 k-points): 9 s on 4 vCPUs (AMD EPYC).", "Our DFT code, HSE06 single point with band energies (20 atoms, 30 k-points, bands at 1 k-point): 46 s on 16 vCPUs (AMD EPYC).", "Our DFT code, r²SCAN single point with band energies (20 atoms, 96 k-points, bands at 4 k-points): 13 s on 4 vCPUs (AMD EPYC).", "Our DFT code, r²SCAN DFPT Γ-point phonons, permittivity and Born charges with their ground state (20 atoms, 48 k-points, further k-points of its own for the field's response): 27 s on 16 vCPUs (AMD EPYC).", "pydefect, finite-size charge corrections, 15 runs: 2 to 3 s each on 4 vCPUs (AMD EPYC), summing to 31 s.", "Its runs, timed or not, include those on the perfect crystal, and any on an element, but not those behind its hull of competing phases."]}}